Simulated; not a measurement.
{"formula": "C3H16N6O2S3", "space_group": "C2/c", "property": "electric field gradients and quadrupole couplings", "method": {"name": "r²SCAN+rVV10", "program": "dft", "known_error": "In our tests on 74 crystals, 83 quadrupole couplings of various elements lay typically 10% from the measured ones, and within 25% four times in five, though small ones can be far off."}, "notes": ["The gradients are for atoms at rest. Vzz is the tensor's principal value of largest size. A coupling is the size of eQVzz/h, for the isotope's tabulated quadrupole moment Q (Stone, IAEA, INDC(NDS)-0833, 2021). A site's number counts its element's sites in the structure's order.", "Our tests had no ²H, and no ¹⁴N in a molecule. Where water or a CH₃, NH₃ or NH₄ group turns, a measured coupling is an average, and can be far smaller.", "The remaining notes are on the crystal's structure and ground state.", "In a crystal of molecules, the gap in r²SCAN+rVV10 was typically 35 to 45% narrower than by G₀W₀ in our tests."], "caution": "Some of these results are doubtful; see the notes after them.", "structure": {"cell": {"a": 7.912, "b": 8.72, "c": 16.414, "beta": 88.11}, "sites": [["C", "4e", 0, 0.1841, 0.25], ["C", "8f", 0.1251, 0.1386, 0.5637], ["H", "8f", 0.0079, 0.2257, 0.0305], ["H", "8f", 0.1122, 0.3987, 0.1181], ["H", "8f", 0.127, 0.0109, 0.7794], ["H", "8f", 0.1441, 0.086, 0.4434], ["H", "8f", 0.1952, 0.4762, 0.9624], ["H", "8f", 0.2115, 0.464, 0.3606], ["H", "8f", 0.2364, 0.1612, 0.2953], ["H", "8f", 0.2725, 0.3137, 0.0873], ["O", "8f", 0.1725, 0.3677, 0.0678], ["N", "8f", 0.084, 0.1515, 0.4862], ["N", "8f", 0.1308, 0.1055, 0.2771], ["N", "8f", 0.2442, 0.0377, 0.5823], ["S", "4e", 0, 0.3816, 0.25], ["S", "8f", 0.0244, 0.2461, 0.6382]], "relaxed_in": "r²SCAN+rVV10", "starting_structure": "a calculated one from the Materials Project"}, "values": {"sites": {"C1": {"Vzz_1e21_V_per_m2": 3.21, "asymmetry": 0.27}, "C2": {"Vzz_1e21_V_per_m2": 3.16, "asymmetry": 0.26}, "H1": {"Vzz_1e21_V_per_m2": 3.11, "asymmetry": 0.19, "isotope": "2H", "quadrupole_coupling_size_MHz": 0.215, "highest_NQR_line_MHz": 0.171}, "H2": {"Vzz_1e21_V_per_m2": 3.73, "asymmetry": 0.11, "isotope": "2H", "quadrupole_coupling_size_MHz": 0.258, "highest_NQR_line_MHz": 0.2}, "H3": {"Vzz_1e21_V_per_m2": 3.4, "asymmetry": 0.18, "isotope": "2H", "quadrupole_coupling_size_MHz": 0.235, "highest_NQR_line_MHz": 0.187}, "H4": {"Vzz_1e21_V_per_m2": 3.57, "asymmetry": 0.16, "isotope": "2H", "quadrupole_coupling_size_MHz": 0.247, "highest_NQR_line_MHz": 0.195}, "H5": {"Vzz_1e21_V_per_m2": 3.26, "asymmetry": 0.17, "isotope": "2H", "quadrupole_coupling_size_MHz": 0.225, "highest_NQR_line_MHz": 0.179}, "H6": {"Vzz_1e21_V_per_m2": 3.51, "asymmetry": 0.17, "isotope": "2H", "quadrupole_coupling_size_MHz": 0.242, "highest_NQR_line_MHz": 0.192}, "H7": {"Vzz_1e21_V_per_m2": 3.18, "asymmetry": 0.17, "isotope": "2H", "quadrupole_coupling_size_MHz": 0.22, "highest_NQR_line_MHz": 0.175}, "H8": {"Vzz_1e21_V_per_m2": 3.47, "asymmetry": 0.12, "isotope": "2H", "quadrupole_coupling_size_MHz": 0.24, "highest_NQR_line_MHz": 0.187}, "O": {"Vzz_1e21_V_per_m2": -13.5, "asymmetry": 0.82, "isotope": "17O", "quadrupole_coupling_size_MHz": 8.38, "highest_NQR_line_MHz": 2.28}, "N1": {"Vzz_1e21_V_per_m2": -7.58, "asymmetry": 0.34, "Vzz_axis": "at 89° to the line to its nearest atom, an H", "isotope": "14N", "quadrupole_coupling_size_MHz": 3.75, "highest_NQR_line_MHz": 3.13}, "N2": {"Vzz_1e21_V_per_m2": -7.1, "asymmetry": 0.35, "Vzz_axis": "at 90° to the line to its nearest atom, an H", "isotope": "14N", "quadrupole_coupling_size_MHz": 3.51, "highest_NQR_line_MHz": 2.94}, "N3": {"Vzz_1e21_V_per_m2": -7.25, "asymmetry": 0.33, "Vzz_axis": "at 87° to the line to its nearest atom, an H", "isotope": "14N", "quadrupole_coupling_size_MHz": 3.59, "highest_NQR_line_MHz": 2.98}, "S1": {"Vzz_1e21_V_per_m2": 22.4, "asymmetry": 0.45, "isotope": "33S", "quadrupole_coupling_size_MHz": 37.7, "highest_NQR_line_MHz": 19.5}, "S2": {"Vzz_1e21_V_per_m2": 21.8, "asymmetry": 0.45, "isotope": "33S", "quadrupole_coupling_size_MHz": 36.7, "highest_NQR_line_MHz": 18.9}}}, "ground_state": {"method": "r²SCAN+rVV10", "program": "dft", "energy_above_hull_meV_per_atom": 30, "magnetic_order": "none"}, "notes_on_the_results": {"notes": ["By Löwdin's projections, N1's p orbital along the axis of Vzz holds 1.64 electrons, and the two across it 1.29 each on average; N2's p orbital along the axis of Vzz holds 1.64 electrons, and the two across it 1.29 each on average; N3's p orbital along the axis of Vzz holds 1.65 electrons, and the two across it 1.29 each on average. These counts move charge from anions to cations, so they compare only between sites with like neighbours, and to about 0.03 electron. In our tests such counts followed large changes of a gradient, but not always those of about 10%.", "Where the asymmetry is near 1, Vzz's sign and axis say little."]}, "run_times": {"this_property": ["r²SCAN+rVV10 single point with electric field gradients (60 atoms, 96 k-points): 22 s on 16 vCPUs (AMD EPYC).", "r²SCAN+rVV10 single point (60 atoms, 96 k-points): 32 s on 16 vCPUs (AMD EPYC).", "Together these used 14 vCPU-minutes."]}}